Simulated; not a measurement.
{"formula": "HgCd3Se4", "space_group": "Pmn2_1", "property": "point defect", "of": {"defect": "Hg on Cd's site", "site": ["Cd", "2a", 0, 0.8335, 0.5008]}, "method": {"name": "HSE06 supercell at one k-point, with the atoms held where r²SCAN+rVV10 left them after a search in PBEsol, and corrected for its size", "program": "VASP 6.6.1, with our DFT code for the band gap and the permittivities, and pydefect 0.10.1 for the correction"}, "notes": ["Charges from +2 to −2 were calculated, in a supercell of 48 atoms whose images lie 10.3 Å apart. There, at one mean-value k-point, away from Γ, VASP relaxed 18 defect structures with PBEsol, and then, with r²SCAN+rVV10, the best at each charge that the defect held. A relaxation stops, often at its first step in the second functional, once it is predicted to gain under 4 meV more in the first or 8 meV in the second, and that gain is counted. One that runs out of steps may have up to 50 meV left. The size correction (after Kumagai and Oba) uses a static permittivity of 11.6 to 12.4 by axis. Of two sites it is on the one that is lowest at a charge of 0, by 0.00 eV in PBEsol. Its other charges were started only there, and on another site its levels may differ.", "An electron that might trap itself beside it wasn't sought. Only the nearest neighbours are listed, so longer bonds may be left out.", "The remaining notes are on the crystal's structure and ground state.", "Without spin–orbit coupling, a narrow gap in r²SCAN+rVV10 of a compound of Sb, Te, Hg or Tl can be too wide as well as too narrow.", "With spin–orbit coupling a gap in r²SCAN+rVV10 is usually too narrow, so it needn't be nearer the real one than the gap without."], "caution": "Some of these results are doubtful; see the notes after them.", "values": {"host_band_gap_eV": 1.14, "stable_charges": [0], "transition_levels": []}, "structure": {"cell": {"a": 8.643, "b": 7.488, "c": 7.061}, "sites": [["Hg", "2a", 0, 0.1661, 0], ["Cd", "2a", 0, 0.8335, 0.5008], ["Cd", "4b", 0.25, 0.6665, 0.0006], ["Se", "2a", 0, 0.1665, 0.6222], ["Se", "2a", 0, 0.8311, 0.1261], ["Se", "4b", 0.2485, 0.6658, 0.626]], "relaxed_in": "r²SCAN+rVV10", "starting_structure": "a calculated one from the Alexandria database"}, "ground_state": {"method": "r²SCAN+rVV10", "program": "our DFT code", "energy_above_hull_meV_per_atom": 11, "magnetic_order": "none"}, "notes_on_the_results": {"notes": ["VASP then ran HSE06 on one of the defect's structures and on the perfect cell, with the atoms held. Those are the states that were stable in r²SCAN or might become so, and the hybrid hasn't tested any other charge. The valence-band top is the perfect cell's highest level, moved by r²SCAN's step from its k-point to the true top, and the gap of 1.1 eV is HSE06's by our DFT code. These values leave out spin–orbit coupling, which narrows the ground state's gap by 0.11 eV.", "The defect is neutral at every Fermi level, with no level found in the gap. No positive state was found to be stable in the gap. No negative state was found to be stable in the gap.", "Counting from the valence-band top, the study from r²SCAN+rVV10's energies, in the same gap, has no level in the gap.", "At a charge of 0, it has 4 Se at 2.66 Å, where Cd had 4 Se at 2.64 Å.", "Another form of this crystal is 1 meV per atom lower, so this one may be unstable to a distortion that this supercell can't hold.", "The remaining notes are on the crystal's structure and ground state.", "The ground state's band edges weren't searched for again with spin–orbit coupling, so its gap with that may be too wide."], "on_the_method": {"known_error": "This sort of defect wasn't checked systematically, but donors' levels deeper than 0.1 eV were 0.3 eV from measured ones on average, and anion vacancies' 0.5 eV."}}, "run_times": {"this_property": ["Our DFT code, r²SCAN single point, 2 runs (16 atoms): 14 s (24 k-points) and 29 s (96 k-points) on 4 vCPUs (AMD EPYC).", "Our DFT code, r²SCAN single point with band energies (16 atoms, 54 k-points, bands at 90 k-points): 44 s on 16 vCPUs (AMD EPYC).", "Our DFT code, r²SCAN single point with band energies (16 atoms, 54 k-points, bands at 4 k-points): 20 s on 4 vCPUs (AMD EPYC).", "Our DFT code, HSE06 single point (16 atoms, 36 k-points): 2.6 min on 32 vCPUs (AMD EPYC).", "Our DFT code, r²SCAN single point with band energies (16 atoms, 54 k-points, bands at 4 k-points): 40 s on 4 vCPUs (AMD EPYC).", "Our DFT code, r²SCAN DFPT Γ-point phonons, permittivity and Born charges with their ground state (16 atoms, 96 k-points, further k-points of its own for the field's response): 5.3 min on 16 vCPUs (AMD EPYC).", "pydefect, finite-size charge corrections, 14 runs: 2 to 3 s each on 4 vCPUs (AMD EPYC), summing to 29 s.", "Its runs, timed or not, include those on the perfect crystal, and the semilocal search for the defect's structures."]}}